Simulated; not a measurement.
{"formula": "LiInBr4", "space_group": "P-42c", "property": "Bader charges", "method": {"name": "r²SCAN+rVV10, with Bader's analysis of the density", "program": "our DFT code", "known_error": "In our tests on over 100 crystals, our DFT code's and VASP's mean charges of an element differed by 0.01 e in the median, and by about 0.3 e at most, in perchlorates, where our DFT code's match a calculation with all the electrons."}, "notes": ["A Bader charge is not an oxidation state: in a salt it's usually smaller, and in an alloy it also counts how the atoms share the space.", "Our own script averages the atoms' charges, and gives any maximum of the density on a bond between two like atoms of a non-metal or metalloid to those atoms.", "The remaining notes are on the crystal's structure and ground state.", "The gap of a halide in r²SCAN+rVV10 is typically 25 to 35% too narrow, by our tests."], "structure": {"cell": {"a": 5.735, "c": 11.373}, "sites": [["Li", "2e", 0, 0, 0], ["In", "2b", 0.5, 0, 0.25], ["Br", "8n", 0.2622, 0.252, 0.6224]], "relaxed_in": "r²SCAN+rVV10", "starting_structure": "a calculated one, made by putting other elements into a structure from the Materials Project or the Crystallography Open Database and relaxing it with the learned potential PET-OMat"}, "values": {"mean_charges_e": {"Li": 0.89, "In": 1.46, "Br": -0.59}, "mean_basin_volumes_Å3": {"Li": 3.8, "In": 19.2, "Br": 41.0}}, "ground_state": {"method": "r²SCAN+rVV10", "program": "our DFT code", "energy_above_hull_meV_per_atom": 45, "magnetic_order": "none"}, "run_times": {"this_property": ["Our DFT code, r²SCAN+rVV10 single point with Bader charges (12 atoms, 100 k-points): 33 s on 4 vCPUs (Intel Xeon)."]}}